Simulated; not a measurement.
{"formula": "BiI3", "space_group": "P-31m", "property": "spin–orbit splittings at the band edges", "method": {"name": "r²SCAN with spin–orbit coupling", "program": "dft", "known_error": "In our tests on 11 semiconductors with no atom heavier than tellurium, r²SCAN's split-off energies were typically 5% under the measured ones (in Carrier and Wei, arXiv:cond-mat/0403409), while its gaps are usually too narrow, and its spin splittings have had only one test against measurement (Sakano et al., arXiv:1205.3005)."}, "notes": ["The bands, and so the gap, were made self-consistent with spin–orbit coupling, with no atom moved.", "The crystal has an inversion, which with time reversal keeps every level twofold, so no band's spins are split.", "The remaining notes are on the crystal's structure and ground state.", "Without spin–orbit coupling, the gap in r²SCAN+rVV10 of a compound of Pb, Bi or Po can be far wider than the real one, as it is in PbTe and Bi₂Te₃.", "With spin–orbit coupling a gap in r²SCAN+rVV10 is usually too narrow, so it needn't be nearer the real one than the gap without."], "structure": {"cell": {"a": 7.532, "c": 7.001}, "sites": [["Bi", "2c", "1/3", "2/3", 0], ["I", "6k", 0.3336, 0, 0.2572]], "relaxed_in": "r²SCAN+rVV10", "starting_structure": "a calculated one from the Materials Project"}, "values": {"r²SCAN_gap_without_the_coupling_eV": 2.58, "r²SCAN_gap_with_the_coupling_eV": 1.27, "valence_top_at": "A", "conduction_bottom_at": "A", "valence_spin_splitting_meV": 0, "valence_spin_splitting_coefficient_α_eV_Å": 0, "conduction_spin_splitting_meV": 0, "conduction_spin_splitting_coefficient_α_eV_Å": 0}, "measured": ["Measured on BiI3 (layered rhombohedral): band gap 1.67 eV (indirect).", "Measured on BiI3 (R-3): band gap 1.7 eV (direct)."], "ground_state": {"method": "r²SCAN+rVV10", "program": "dft", "energy_above_hull_meV_per_atom": 0, "magnetic_order": "none"}, "notes_on_the_results": {"notes": ["Without the coupling, the conduction edge at A has three levels within 206 meV. With it, the second pair of levels there lies 908 meV higher than the first, and the third 1.61 eV higher. The closest fit to one threefold level has a split-off energy of 1.25 eV. That doesn't count as a value, since the fit misses one of the levels by 288 meV.", "Without the coupling, the valence edge isn't a threefold level that lies clear of the other bands, so it gets no split-off energy."]}, "run_times": {"this_property": ["r²SCAN single point, 2 runs (8 atoms): 8 s (36 k-points) and 12 s (150 k-points) on 4 vCPUs (AMD EPYC).", "r²SCAN single point with band energies, 3 runs (8 atoms, 36 k-points): from 8 s (bands at 3 k-points) to 15 s (bands at 38 k-points) on 4 vCPUs (AMD EPYC), summing to 34 s.", "r²SCAN+SOC single point with band energies (8 atoms, 36 k-points, with a search for the band edges over many further k-points): 12 s on 16 vCPUs (AMD EPYC).", "Together these used 6.8 vCPU-minutes."]}}